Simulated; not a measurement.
{"formula": "AlGe", "space_group": "Cm", "property": "plasma frequency and Fermi velocity", "method": {"name": "r²SCAN", "program": "The DFT code and BoltzTraP2 26.3.1", "known_error": "In our tests on 28 metals, its plasma frequencies missed the measured ones by 13% in the median and were mostly too high, most of all in the magnets Fe and FeSn, at 1.7 and 2.6 times the measured."}, "notes": ["BoltzTraP2 interpolated the bands from 707 irreducible k-points. The sums over the Fermi surface are at 300 K, without spin–orbit coupling. The plasma frequency is Drude's, unscreened. All electrons are taken to have one mean free path λ, which isn't calculated. Correlations that make electrons heavier are left out."], "structure": {"cell": {"a": 7.966, "b": 2.996, "c": 7.961, "beta": 118.74}, "sites": [["Al", "2a", 0, 0, 0], ["Al", "2a", 0.0398, 0, 0.4798], ["Ge", "2a", 0.1961, 0, 0.8349], ["Ge", "2a", 0.6822, 0, 0.314]], "relaxed_in": "r²SCAN", "starting_structure": "a calculated one from the Alexandria database"}, "values": {"plasma_frequency_eV": 6.02, "rms_fermi_velocity_1e5_m_per_s": 12.5, "resistivity_times_mean_free_path_1e-16_ohm_m2": 18.4, "lowest_plasma_frequency_eV": 1.58, "highest_plasma_frequency_eV": 9.5, "resistivity_times_mean_free_path_along_best_axis_1e-16_ohm_m2": 8.37, "resistivity_times_mean_free_path_along_worst_axis_1e-16_ohm_m2": 193}, "ground_state": {"method": "r²SCAN", "program": "dft", "energy_above_hull_meV_per_atom": 92, "magnetic_order": "none"}, "notes_on_the_results": {"notes": ["The plasma frequency is 9.50 eV along b, 3.99 along [101] and 1.58 along [10−1], with a root mean square of 6.02. On their own k-mesh, these sums have 0.19 states per eV and atom at the Fermi level.", "The resistivity times λ is 8.37 × 10⁻¹⁶ Ω m² along b, 26.2 along [101] and 193 along [10−1], with a harmonic mean of 18.4."]}, "run_times": {"this_property": ["r²SCAN single point with band energies, 2 runs (4 atoms, 540 k-points): 15 s (bands at 257 k-points) and 19 s (bands at 320 k-points) on 4 vCPUs (AMD EPYC).", "r²SCAN single point with band energies (4 atoms, 540 k-points, bands at 707 k-points): 9 s on 16 vCPUs (AMD EPYC).", "BoltzTraP2, band interpolation and Boltzmann transport, 2 runs (4 atoms, 4 bands): 7 s (257 irreducible k-points) and 7 s (707 irreducible k-points) on 4 vCPUs (Intel Xeon).", "Together these used 5.6 vCPU-minutes."]}}